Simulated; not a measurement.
{"formula": "MnFeSiO4", "space_group": "Pnma", "property": "magnetic ordering temperature, exchange couplings and magnons", "method": {"name": "r²SCAN+U (U = 1.7 eV on Mn and 2.5 eV on Fe) fit to collinear orders' energies, with a classical Monte Carlo", "program": "The DFT code and UppASD 6.0.2", "known_error": "On oxides and fluorides with a U it was mostly too low, and came within a quarter of the measured ordering temperature for 7 of 9 in our first test but only 1 of 11 in a second, where it gave 0.1 to 2 times the measured one, and it was far too high for a ferromagnetic iodide."}, "notes": ["These values belong to the calculated collinear order, which may well not be the real one, and another order would have others.", "The couplings are from the energies of collinear orders, with the relaxed crystal held. 25 runs were made, in cells of up to 56 atoms. The k-meshes have 16 to 36 points.", "The Curie–Weiss temperature is much rougher than an ordering temperature, and can have the wrong sign where couplings compete.", "A coupling's neighbours are the number of such pairs that an atom of its first site has, on average.", "With a U the couplings and magnons may still be too strong. Classical spins order too low, which can hide that in the temperature.", "The remaining notes are on the crystal's structure and ground state.", "In our tests on oxides, the gap in r²SCAN with a U missed measured ones by 0.5 eV on average, and was about as often too wide as too narrow.", "r²SCAN+U can choose the wrong magnetic order, or give one to a crystal that really has none."], "caution": "Some of these results are doubtful; see the notes after them.", "structure": {"cell": {"a": 10.438, "b": 6.2, "c": 4.881}, "sites": [["Mn", "4a", 0, 0, 0], ["Fe", "4c", 0.2184, 0.25, 0.4817], ["Si", "4c", 0.3998, 0.25, 0.9311], ["O", "4c", 0.0451, 0.25, 0.7062], ["O", "4c", 0.4048, 0.25, 0.2627], ["O", "8d", 0.1686, 0.5387, 0.2912]], "relaxed_in": "r²SCAN+U (U = 1.7 eV on Mn and 2.5 eV on Fe)", "starting_structure": "a calculated one from the Materials Project"}, "values": {"neel_temperature_K": null, "mean_field_temperature_K": null, "curie_weiss_temperature_K": -109, "model_keeps_the_order": null, "magnon_bandwidth_meV": null, "mean_spins_with_what_they_induce_μB": {"Mn": 5.0, "Fe": 4.0}, "chief_couplings": [{"pair": "Mn–Mn", "distance_Å": 3.1, "neighbours": 2, "spins": "parallel", "J_meV": -5.72}, {"pair": "Mn–Mn", "distance_Å": 5.76, "neighbours": 4, "spins": "opposed", "J_meV": -0.17}, {"pair": "Mn–Fe", "distance_Å": 3.32, "neighbours": 2, "spins": "parallel", "J_meV": 1.07}, {"pair": "Mn–Fe", "distance_Å": 3.62, "neighbours": 2, "spins": "opposed", "J_meV": -4.1}, {"pair": "Mn–Fe", "distance_Å": 3.74, "neighbours": 2, "spins": "opposed", "J_meV": -4.31}, {"pair": "Mn–Fe", "distance_Å": 5.5, "neighbours": 2, "spins": "parallel", "J_meV": -0.5}, {"pair": "Fe–Fe", "distance_Å": 4.0, "neighbours": 4, "spins": "opposed", "J_meV": -2.96}, {"pair": "Fe–Fe", "distance_Å": 5.52, "neighbours": 2, "spins": "parallel", "J_meV": -1.21}]}, "ground_state": {"method": "r²SCAN+U", "program": "dft", "energy_above_hull_meV_per_atom": 8, "magnetic_order": "antiferromagnetic"}, "notes_on_the_results": {"notes": ["They are fitted to E = −Σ J e·e over pairs of unit vectors, so a positive J favours parallel spins. There are 16 couplings, out to 5.8 Å, which take in those of longer bonds. Of the couplings, 8 are too small to tell from none, and taken as none. The fit misses the energies by 0.24 meV per spin, where those energies span 24 meV per spin. With only 7 of the couplings it misses by 0.65, so the others may be standing in for something else, and the results are rough.", "All of one atom's couplings add up to: Mn +7.17, Fe +27.4 meV. In such a sum each counts as positive where it favours this order. In the model, parallel spins lie 23 meV per spin above this order, with the structure held.", "Cooled in UppASD, the model ends in a spiral or canted state, 0.27 meV per spin below this order. That gain is 3.0% of the cooled state's energy. In that state the Mn–Mn pairs at 3.10 Å that are parallel in this order have a mean cosine of +0.23, and the Mn–Fe pairs at 3.74 Å that are opposed in this order have a mean cosine of −0.78. The gain is under twice what the fit misses its own energies by, so it doesn't show which state is really lower.", "In a classical Monte Carlo (UppASD) the cooled state orders at 47 K, against 77 K in mean field. Since that state isn't the collinear order that was calculated, neither of its temperatures is given as a value.", "With the same couplings, quantum spins that all had one S would have mean-field and Curie–Weiss temperatures (S + 1)/S times as large as these classical ones. But the model's moments differ in size, and if the real spins do too, no such factor holds."]}, "run_times": {"this_property": ["r²SCAN+U single point, 23 runs (spin-polarised): from 13 s (28 atoms, 36 k-points) to 51 s (56 atoms, 16 k-points) on 16 vCPUs (AMD EPYC), summing to 10 min.", "r²SCAN+U single point, 2 runs (28 atoms, 36 k-points, spin-polarised): 26 to 32 s each on 4 vCPUs (AMD EPYC).", "UppASD, classical Heisenberg Monte Carlo temperature scan with the model's ground state (8 spins and 56 couplings per cell, supercells of some thousands of spins): 36 s on 16 vCPUs (AMD EPYC).", "Together these used 2.9 vCPU-hours."]}}